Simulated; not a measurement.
{"material": "LaTe on Si(001)", "family": "metallic compounds on silicon and germanium", "design": {"semiconductor": "Si", "face": "(001)", "contact": "LaTe"}, "name": "LaTe on Si(001)", "semiconductor": "Si", "semiconductor_face": "(001)", "contact": "LaTe", "contact_structure": "relaxed from COD 4344351", "contact_space_group": "Fm-3m", "spin": "none, so any magnetic order is left out", "terminating_element": null, "segregated_element": null, "method": "Periodic cells of alternating semiconductor and contact, each with two interfaces and its own orientation of the contact, which takes the strain. The learned potential PET-MAD chose each cell's endings and arrangement. Our DFT code then relaxed all but the semiconductor's middle in r²SCAN (PAW, 480 eV). A barrier joins r²SCAN's Fermi level to the bulk's HSE06 band edges through the electrostatic potential in that middle, with spin–orbit coupling in the valence edge. It and the interface energy are means of the cell's two interfaces. The interface energy is against the bulk semiconductor and the strained contact, whose strain energy is the learned potential's, at the chemical potentials given, which are in the middle of any range that is left free, and against the pure element for any added atoms. That with no reservoir has each cell at the potentials that favour it least, of those that the two crystals allow. A relaxation has settled once its forces are under 0.12 eV/Å and the next step promises under 0.03 eV, or once they are under 0.35 eV/Å and two steps have gained under 0.03 eV.", "check_against_measurements": {"summary": "This method failed its comparison with measurements on such contacts. Against published barriers of 12 compound contacts on Si and Ge, half of them sputtered nitrides and most with one reading, it was 0.30 eV off (root mean square). The difference between two contacts was 0.36 eV off, which is worse than the 0.26 eV of predicting none, and had the right sign in only 7 of 18 pairs that differ by 0.2 eV or more. Three of the nitrides, including the worst miss, had an amorphous layer at the interface, which the calculation lacks, but it fails without them too. SiGe and interface energies are unchecked. So these values are this method's, and aren't known to be a real contact's.", "properties": {}}, "notes": ["every interface is clean and at 0 K; the search lets the outer 3 to 4 Å of each crystal mix, which for a reactive metal can take up most or all of the contact, as that may be only 11 Å thick", "the search is short and can miss the lowest arrangement, and the barriers have no image lowering or band bending", "the k-mesh is shifted to leave out the zone's centre, so states at a band's very edge aren't sampled; a negative barrier means that the Fermi level lies in the band, and its size is rough", "VASP supplied the band edges' small steps from the k-mesh to the true extrema, and the spin–orbit shift"], "electron_barrier_eV": 0.32, "hole_barrier_eV": 0.79, "hse06_band_gap_eV": 1.12, "interface_energy_J_per_m2": 0.72, "interface_energy_with_no_reservoir_J_per_m2": 1.14, "values_are": "means over the cells", "cells_without_a_result": 0, "barrier_standard_error_eV": 0.13, "barrier_standard_error_is": "from these cells' scatter", "chemical_potentials_against_the_elements_eV": {"Si": 0.0, "La": -1.84, "Te": -1.84}, "cells": [{"contact_face": "(111)", "contact_strains_percent": [0.5, -3.3], "area_angstrom2": 88.8, "formula": "La20Si96Te15", "electron_barrier_eV": 0.19, "hole_barrier_eV": 0.92, "interface_energy_J_per_m2": 0.64, "k_mesh": [4, 2, 1], "largest_force_eV_per_angstrom": 0.089, "relaxation_settled": true, "thickest_mixed_layer_angstrom": 0.0, "contact_atoms": 35, "contact_atoms_over_3.6_angstrom_from_the_semiconductors": 25, "structure_from_the_learned_potential": {"lattice_angstrom": [[-7.693, 0.0, 0.0], [-3.846, -11.539, 0.0], [-3.411, -1.163, 35.676]], "species": ["Te", "Te", "Te", "Te", "Te", "La", "La", "La", "La", "La", "Si", "Si", "Si", "Si", "Si", "Si", "Si", "Si", "Si", "Si", "Si", "Si", "Si", "Si", "Si", "Si", "Si", "Si", "Si", "Si", "Si", "Si", "Si", "Si", "Si", "Si", "Si", "Si", "Si", "Si", "Si", "Si", "Si", "Si", "Si", "Si", "Si", "Si", "Si", "Si", "Si", "Si", "Si", "Si", "Si", "Si", "Si", "Si", "Si", "Si", "Si", "Si", "Si", "Si", "Si", "Si", "Si", "Si", "Si", "Si", "Si", "Si", "Si", "Si", "Si", "Si", "Si", "Si", "Si", "Si", "Si", "Si", "Si", "Si", "Si", "Si", "Si", "Si", "Si", "Si", "Si", "Si", "Si", "Si", "Si", "Si", "Si", "Si", "Si", "Si", "Si", "Si", "Si", "Si", "Si", "Si", "La", "La", "La", "La", "La", "Te", "Te", "Te", "Te", "Te", "La", "La", "La", "La", "La", "Te", "Te", "Te", "Te", "Te", "La", "La", "La", "La", "La"], "cartesian_positions_angstrom": [[-4.67, -2.525, -14.094], [-8.514, -5.135, -14.112], [-8.58, -9.598, -14.049], [-4.524, -7.224, -13.97], [-0.684, -0.444, -13.996], [-5.826, -9.608, -12.304], [-5.863, -4.82, -12.216], [-2.009, -2.844, -12.216], [-5.784, -0.367, -11.65], [-9.627, -7.299, -11.655], [-3.723, -9.608, -10.359], [-7.799, -9.608, -10.292], [-3.725, -5.066, -10.166], [-7.571, -2.607, -10.165], [-3.954, -2.543, -10.086], [-7.804, -5.132, -10.086], [-5.747, -9.611, -9.019], [-5.745, -5.635, -8.925], [-1.897, -2.047, -8.92], [-9.625, -9.611, -8.854], [-1.947, -5.687, -8.716], [-5.791, -1.997, -8.715], [-5.756, -7.674, -7.629], [-1.907, -0.006, -7.627], [-9.62, -11.525, -7.47], [-9.623, -7.698, -7.47], [-1.924, -3.802, -7.362], [-5.77, -3.882, -7.363], [-7.655, -7.681, -6.169], [-7.693, -3.849, -6.059], [-3.881, -7.683, -6.156], [-3.847, -3.842, -6.059], [-3.806, -0.011, -6.168], [-0.032, -0.009, -6.155], [-7.693, -5.77, -4.76], [-7.693, -1.923, -4.76], [-3.846, -5.77, -4.76], [-3.846, -1.923, -4.76], [-7.693, -9.616, -4.76], [-3.846, -9.616, -4.76], [-5.77, -9.616, -3.4], [-5.77, -5.77, -3.4], [-9.616, -9.616, -3.4], [-1.923, -5.77, -3.4], [-1.923, -1.923, -3.4], [-5.77, -1.923, -3.4], [-5.77, -7.693, -2.04], [-5.77, -3.846, -2.04], [-9.616, -7.693, -2.04], [-1.923, -3.846, -2.04], [-1.923, 0.0, -2.04], [-5.77, 0.0, -2.04], [0.0, 0.0, -0.68], [-3.846, -7.693, -0.68], [-3.846, 0.0, -0.68], [-7.693, -7.693, -0.68], [-7.693, -3.846, -0.68], [-3.846, -3.846, -0.68], [-3.846, -9.616, 0.68], [-3.846, -5.77, 0.68], [-7.693, -9.616, 0.68], [-7.693, -5.77, 0.68], [-7.693, -1.923, 0.68], [-3.846, -1.923, 0.68], [-5.77, -1.923, 2.04], [-9.616, -9.616, 2.04], [-1.923, -1.923, 2.04], [-5.77, -9.616, 2.04], [-5.77, -5.77, 2.04], [-1.923, -5.77, 2.04], [-5.77, 0.0, 3.4], [-9.616, -7.693, 3.4], [-1.923, 0.0, 3.4], [-5.77, -7.693, 3.4], [-5.77, -3.846, 3.4], [-1.923, -3.846, 3.4], [-3.846, -3.846, 4.76], [-3.846, 0.0, 4.76], [-7.693, -3.846, 4.76], [0.0, 0.0, 4.76], [-3.846, -7.693, 4.76], [-7.693, -7.693, 4.76], [-3.884, -1.912, 6.168], [-7.697, -9.62, 6.058], [-7.661, -1.914, 6.155], [-3.851, -9.614, 6.058], [-3.882, -5.782, 6.17], [-7.66, -5.78, 6.156], [-9.621, -9.662, 7.36], [-5.774, -9.578, 7.361], [-1.917, -1.932, 7.47], [-9.609, -5.766, 7.474], [-5.782, -5.787, 7.627], [-5.783, -1.915, 7.624], [-9.592, -7.779, 8.717], [-5.746, -11.463, 8.718], [-1.909, -3.848, 8.852], [-9.639, -11.416, 8.918], [-5.793, -7.828, 8.922], [-5.785, -3.85, 9.017], [-7.586, -10.918, 10.086], [-3.736, -8.325, 10.087], [-3.964, -10.849, 10.163], [-7.813, -8.394, 10.165], [-3.737, -3.85, 10.291], [-7.813, -3.849, 10.355], [-9.596, -6.147, 11.652], [-1.905, -1.543, 11.655], [-9.533, -10.586, 12.208], [-5.681, -8.628, 12.214], [-5.714, -3.833, 12.301], [-7.015, -6.217, 13.971], [-7.01, -1.458, 13.996], [-2.962, -3.846, 14.046], [-6.876, -10.917, 14.097], [-3.028, -8.305, 14.115], [-8.094, -8.486, 16.003], [-4.395, -6.071, 15.97], [-8.129, -3.853, 16.0], [-4.352, -1.602, 15.981], [-4.288, -10.719, 16.011], [-9.441, -6.183, 17.794], [-5.583, -3.822, 17.882], [-1.707, -1.532, 17.836], [-9.371, -10.782, 17.794], [-5.512, -8.422, 17.883], [-6.828, -10.751, 19.67], [-2.867, -8.531, 19.702], [-6.863, -6.116, 19.667], [-2.975, -3.881, 19.656], [-6.76, -1.468, 19.686]]}, "structure_relaxed_in_r2scan": {"lattice_angstrom": [[-7.693, 0.0, 0.0], [-3.846, -11.539, 0.0], [-3.381, -1.15, 35.771]], "species": ["Te", "Te", "Te", "Te", "Te", "La", "La", "La", "La", "La", "Si", "Si", "Si", "Si", "Si", "Si", "Si", "Si", "Si", "Si", "Si", "Si", "Si", "Si", "Si", "Si", "Si", "Si", "Si", "Si", "Si", "Si", "Si", "Si", "Si", "Si", "Si", "Si", "Si", "Si", "Si", "Si", "Si", "Si", "Si", "Si", "Si", "Si", "Si", "Si", "Si", "Si", "Si", "Si", "Si", "Si", "Si", "Si", "Si", "Si", "Si", "Si", "Si", "Si", "Si", "Si", "Si", "Si", "Si", "Si", "Si", "Si", "Si", "Si", "Si", "Si", "Si", "Si", "Si", "Si", "Si", "Si", "Si", "Si", "Si", "Si", "Si", "Si", "Si", "Si", "Si", "Si", "Si", "Si", "Si", "Si", "Si", "Si", "Si", "Si", "Si", "Si", "Si", "Si", "Si", "Si", "La", "La", "La", "La", "La", "Te", "Te", "Te", "Te", "Te", "La", "La", "La", "La", "La", "Te", "Te", "Te", "Te", "Te", "La", "La", "La", "La", "La"], "cartesian_positions_angstrom": [[-4.676, -2.554, -14.125], [-8.521, -5.119, -14.13], [-8.594, -9.603, -14.037], [-4.527, -7.24, -14.012], [-0.688, -0.44, -14.031], [-5.836, -9.611, -12.313], [-5.88, -4.862, -12.275], [-2.03, -2.815, -12.268], [-5.802, -0.374, -11.742], [-9.639, -7.298, -11.742], [-3.719, -9.611, -10.345], [-7.82, -9.614, -10.278], [-3.746, -5.056, -10.167], [-7.59, -2.624, -10.166], [-3.932, -2.531, -10.09], [-7.779, -5.151, -10.093], [-5.758, -9.612, -9.028], [-5.743, -5.649, -8.908], [-1.896, -2.035, -8.906], [-9.635, -9.614, -8.834], [-1.946, -5.684, -8.739], [-5.791, -2.001, -8.736], [-5.753, -7.687, -7.626], [-1.906, 0.001, -7.625], [-9.621, -11.535, -7.464], [-9.621, -7.69, -7.466], [-1.922, -3.802, -7.368], [-5.769, -3.885, -7.367], [-7.654, -7.679, -6.163], [-7.693, -3.85, -6.057], [-3.878, -7.682, -6.149], [-3.846, -3.843, -6.057], [-3.808, -0.013, -6.163], [-0.031, -0.01, -6.148], [-7.693, -5.77, -4.76], [-7.693, -1.923, -4.76], [-3.846, -5.77, -4.76], [-3.846, -1.923, -4.76], [-7.693, -9.616, -4.76], [-3.846, -9.616, -4.76], [-5.77, -9.616, -3.4], [-5.77, -5.77, -3.4], [-9.616, -9.616, -3.4], [-1.923, -5.77, -3.4], [-1.923, -1.923, -3.4], [-5.77, -1.923, -3.4], [-5.77, -7.693, -2.04], [-5.77, -3.846, -2.04], [-9.616, -7.693, -2.04], [-1.923, -3.846, -2.04], [-1.923, 0.0, -2.04], [-5.77, 0.0, -2.04], [0.0, 0.0, -0.68], [-3.846, -7.693, -0.68], [-3.846, 0.0, -0.68], [-7.693, -7.693, -0.68], [-7.693, -3.846, -0.68], [-3.846, -3.846, -0.68], [-3.846, -9.616, 0.68], [-3.846, -5.77, 0.68], [-7.693, -9.616, 0.68], [-7.693, -5.77, 0.68], [-7.693, -1.923, 0.68], [-3.846, -1.923, 0.68], [-5.77, -1.923, 2.04], [-9.616, -9.616, 2.04], [-1.923, -1.923, 2.04], [-5.77, -9.616, 2.04], [-5.77, -5.77, 2.04], [-1.923, -5.77, 2.04], [-5.77, 0.0, 3.4], [-9.616, -7.693, 3.4], [-1.923, 0.0, 3.4], [-5.77, -7.693, 3.4], [-5.77, -3.846, 3.4], [-1.923, -3.846, 3.4], [-3.846, -3.846, 4.76], [-3.846, 0.0, 4.76], [-7.693, -3.846, 4.76], [0.0, 0.0, 4.76], [-3.846, -7.693, 4.76], [-7.693, -7.693, 4.76], [-3.886, -1.91, 6.161], [-7.695, -9.62, 6.055], [-7.662, -1.913, 6.147], [-3.848, -9.613, 6.055], [-3.886, -5.783, 6.162], [-7.662, -5.78, 6.148], [-9.619, -9.661, 7.364], [-5.772, -9.577, 7.365], [-1.92, -1.925, 7.462], [-9.612, -5.772, 7.464], [-5.788, -5.776, 7.624], [-5.788, -1.925, 7.622], [-9.597, -7.779, 8.732], [-5.752, -11.46, 8.733], [-1.908, -3.848, 8.828], [-9.645, -11.427, 8.901], [-5.798, -7.812, 8.903], [-5.783, -3.849, 9.024], [-7.612, -10.928, 10.086], [-3.763, -8.311, 10.087], [-3.952, -10.837, 10.159], [-7.797, -8.404, 10.16], [-3.723, -3.847, 10.271], [-7.824, -3.847, 10.337], [-9.597, -6.157, 11.731], [-1.896, -1.543, 11.731], [-9.517, -10.632, 12.259], [-5.667, -8.591, 12.268], [-5.71, -3.84, 12.303], [-7.023, -6.211, 13.994], [-7.017, -1.471, 14.012], [-2.955, -3.85, 14.021], [-6.874, -10.899, 14.107], [-3.03, -8.329, 14.115], [-8.102, -8.486, 16.028], [-4.354, -6.085, 15.994], [-8.118, -3.857, 16.007], [-4.328, -1.614, 15.982], [-4.275, -10.732, 16.039], [-9.428, -6.172, 17.841], [-5.577, -3.812, 17.908], [-1.7, -1.531, 17.872], [-9.36, -10.79, 17.837], [-5.507, -8.43, 17.901], [-6.817, -10.742, 19.739], [-2.891, -8.515, 19.752], [-6.832, -6.12, 19.718], [-2.967, -3.872, 19.707], [-6.763, -1.448, 19.764]]}}, {"contact_face": "(110)", "contact_strains_percent": [2.6, -3.3], "area_angstrom2": 88.8, "formula": "La18Si108Te18", "electron_barrier_eV": 0.45, "hole_barrier_eV": 0.66, "interface_energy_J_per_m2": 0.8, "k_mesh": [4, 2, 1], "largest_force_eV_per_angstrom": 0.064, "relaxation_settled": true, "thickest_mixed_layer_angstrom": 0.0, "contact_atoms": 36, "contact_atoms_over_3.6_angstrom_from_the_semiconductors": 24, "structure_from_the_learned_potential": {"lattice_angstrom": [[7.693, 0.0, 0.0], [0.0, 11.539, 0.0], [-0.547, 2.016, 39.165]], "species": ["Te", "La", "La", "Te", "Te", "La", "Te", "Te", "Te", "La", "La", "La", "Si", "Si", "Si", "Si", "Si", "Si", "Si", "Si", "Si", "Si", "Si", "Si", "Si", "Si", "Si", "Si", "Si", "Si", "Si", "Si", "Si", "Si", "Si", "Si", "Si", "Si", "Si", "Si", "Si", "Si", "Si", "Si", "Si", "Si", "Si", "Si", "Si", "Si", "Si", "Si", "Si", "Si", "Si", "Si", "Si", "Si", "Si", "Si", "Si", "Si", "Si", "Si", "Si", "Si", "Si", "Si", "Si", "Si", "Si", "Si", "Si", "Si", "Si", "Si", "Si", "Si", "Si", "Si", "Si", "Si", "Si", "Si", "Si", "Si", "Si", "Si", "Si", "Si", "Si", "Si", "Si", "Si", "Si", "Si", "Si", "Si", "Si", "Si", "Si", "Si", "Si", "Si", "Si", "Si", "Si", "Si", "Si", "Si", "Si", "Si", "Si", "Si", "Si", "Si", "Si", "Si", "Si", "Si", "La", "La", "La", "Te", "Te", "Te", "La", "Te", "Te", "La", "La", "Te", "La", "La", "La", "Te", "Te", "Te", "La", "La", "La", "Te", "Te", "Te"], "cartesian_positions_angstrom": [[1.543, 3.75, -16.12], [4.074, 5.718, -16.353], [6.622, 1.877, -16.232], [4.059, 11.499, -15.983], [6.616, 7.671, -16.129], [1.517, 9.558, -16.199], [5.396, 3.87, -14.122], [0.255, 0.014, -13.853], [2.783, 7.566, -14.097], [2.833, 2.026, -13.535], [0.26, 5.716, -13.748], [5.344, 9.462, -13.565], [7.016, 7.689, -11.562], [4.442, 0.062, -11.57], [0.722, 3.735, -11.548], [3.164, 3.934, -11.428], [6.904, 11.528, -11.359], [4.557, 7.69, -11.362], [0.017, 5.726, -10.31], [3.816, 1.956, -10.224], [7.596, 9.566, -10.233], [3.971, 9.68, -10.22], [7.676, 1.928, -10.215], [3.849, 5.794, -10.173], [1.933, 9.63, -8.969], [5.805, 5.682, -8.865], [5.752, 2.003, -8.848], [1.901, 1.831, -8.841], [1.903, 5.859, -8.86], [5.788, 9.631, -8.738], [1.915, 3.849, -7.551], [1.92, 11.488, -7.484], [1.922, 7.752, -7.5], [5.784, 7.644, -7.493], [5.77, 0.055, -7.47], [5.774, 3.848, -7.425], [3.844, -0.003, -6.119], [3.82, 3.848, -6.129], [3.852, 7.692, -6.133], [0.002, 0.0, -6.116], [0.025, 3.845, -6.12], [0.005, 7.698, -6.123], [3.846, 1.923, -4.76], [3.846, 5.77, -4.76], [3.846, 9.616, -4.76], [0.0, 1.923, -4.76], [0.0, 5.77, -4.76], [0.0, 9.616, -4.76], [5.77, 9.616, -3.4], [5.77, 1.923, -3.4], [5.77, 5.77, -3.4], [1.923, 9.616, -3.4], [1.923, 1.923, -3.4], [1.923, 5.77, -3.4], [5.77, 11.539, -2.04], [5.77, 3.846, -2.04], [5.77, 7.693, -2.04], [1.923, 11.539, -2.04], [1.923, 3.846, -2.04], [1.923, 7.693, -2.04], [0.0, 7.693, -0.68], [0.0, 0.0, -0.68], [0.0, 3.846, -0.68], [3.846, 7.693, -0.68], [3.846, 0.0, -0.68], [3.846, 3.846, -0.68], [0.0, 9.616, 0.68], [0.0, 1.923, 0.68], [0.0, 5.77, 0.68], [3.846, 9.616, 0.68], [3.846, 1.923, 0.68], [3.846, 5.77, 0.68], [1.923, 5.77, 2.04], [1.923, 9.616, 2.04], [1.923, 1.923, 2.04], [5.77, 5.77, 2.04], [5.77, 9.616, 2.04], [5.77, 1.923, 2.04], [1.923, 7.693, 3.4], [1.923, 11.539, 3.4], [1.923, 3.846, 3.4], [5.77, 7.693, 3.4], [5.77, 11.539, 3.4], [5.77, 3.846, 3.4], [3.846, 3.846, 4.76], [3.846, 7.693, 4.76], [3.846, 0.0, 4.76], [0.0, 3.846, 4.76], [0.0, 7.693, 4.76], [0.0, 0.0, 4.76], [3.838, 5.763, 6.123], [3.818, 9.618, 6.12], [3.845, 1.922, 6.118], [7.689, 5.771, 6.131], [7.719, 9.614, 6.127], [7.698, 1.926, 6.117], [5.764, 9.615, 7.42], [5.773, 1.869, 7.47], [5.755, 5.82, 7.487], [1.925, 1.976, 7.485], [1.922, 5.707, 7.499], [1.928, 9.607, 7.55], [5.753, 3.836, 8.738], [1.936, 7.599, 8.856], [1.93, 0.088, 8.836], [5.731, 7.781, 8.861], [5.788, 11.457, 8.846], [1.916, 3.831, 8.969], [3.852, 11.531, 10.193], [7.683, 7.664, 10.169], [3.943, 3.903, 10.235], [7.572, 3.758, 10.219], [3.823, 7.742, 10.298], [0.024, 11.488, 10.236], [4.612, 1.925, 11.34], [6.973, 5.749, 11.332], [3.124, 9.732, 11.531], [0.69, 9.503, 11.445], [4.509, 5.789, 11.557], [7.071, 1.846, 11.569], [6.089, 3.98, 13.544], [3.46, 7.76, 13.728], [0.921, 11.436, 13.558], [3.507, 1.888, 13.825], [0.935, 5.893, 14.053], [6.038, 9.588, 14.106], [2.22, 3.89, 16.162], [4.811, 5.776, 16.098], [7.369, 1.953, 15.969], [7.352, 7.727, 16.332], [4.812, 11.57, 16.224], [2.199, 9.69, 16.121], [3.508, 7.729, 18.442], [6.127, 3.798, 18.422], [0.905, 11.668, 18.434], [6.051, 9.693, 18.534], [0.988, 5.745, 18.499], [3.509, 1.974, 18.403], [7.378, 7.717, 20.698], [2.275, 3.806, 20.704], [4.748, 11.676, 20.714], [2.202, 9.708, 20.637], [4.834, 5.759, 20.622], [7.367, 1.955, 20.741]]}, "structure_relaxed_in_r2scan": {"lattice_angstrom": [[7.693, 0.0, 0.0], [0.0, 11.539, 0.0], [-0.457, 2.015, 39.234]], "species": ["Te", "La", "La", "Te", "Te", "La", "Te", "Te", "Te", "La", "La", "La", "Si", "Si", "Si", "Si", "Si", "Si", "Si", "Si", "Si", "Si", "Si", "Si", "Si", "Si", "Si", "Si", "Si", "Si", "Si", "Si", "Si", "Si", "Si", "Si", "Si", "Si", "Si", "Si", "Si", "Si", "Si", "Si", "Si", "Si", "Si", "Si", "Si", "Si", "Si", "Si", "Si", "Si", "Si", "Si", "Si", "Si", "Si", "Si", "Si", "Si", "Si", "Si", "Si", "Si", "Si", "Si", "Si", "Si", "Si", "Si", "Si", "Si", "Si", "Si", "Si", "Si", "Si", "Si", "Si", "Si", "Si", "Si", "Si", "Si", "Si", "Si", "Si", "Si", "Si", "Si", "Si", "Si", "Si", "Si", "Si", "Si", "Si", "Si", "Si", "Si", "Si", "Si", "Si", "Si", "Si", "Si", "Si", "Si", "Si", "Si", "Si", "Si", "Si", "Si", "Si", "Si", "Si", "Si", "La", "La", "La", "Te", "Te", "Te", "La", "Te", "Te", "La", "La", "Te", "La", "La", "La", "Te", "Te", "Te", "La", "La", "La", "Te", "Te", "Te"], "cartesian_positions_angstrom": [[1.48, 3.755, -16.123], [4.017, 5.703, -16.313], [6.557, 1.883, -16.216], [4.011, 11.49, -16.017], [6.553, 7.666, -16.155], [1.482, 9.534, -16.196], [5.344, 3.861, -14.067], [0.204, -0.018, -13.839], [2.687, 7.54, -14.076], [2.806, 2.009, -13.535], [0.156, 5.735, -13.737], [5.238, 9.429, -13.586], [7.015, 7.714, -11.546], [4.458, 0.057, -11.553], [0.731, 3.757, -11.538], [3.154, 3.896, -11.405], [6.906, 11.543, -11.353], [4.58, 7.667, -11.4], [0.019, 5.743, -10.294], [3.829, 1.946, -10.194], [7.624, 9.577, -10.23], [3.993, 9.648, -10.221], [7.667, 1.953, -10.215], [3.864, 5.78, -10.2], [1.955, 9.634, -8.962], [5.804, 5.675, -8.872], [5.758, 1.999, -8.824], [1.901, 1.823, -8.85], [1.918, 5.862, -8.882], [5.803, 9.627, -8.743], [1.916, 3.852, -7.574], [1.924, 11.487, -7.48], [1.932, 7.746, -7.505], [5.794, 7.639, -7.502], [5.779, 0.044, -7.467], [5.775, 3.854, -7.413], [3.85, -0.001, -6.118], [3.811, 3.848, -6.131], [3.86, 7.691, -6.137], [0.006, -0.001, -6.113], [0.037, 3.845, -6.123], [0.012, 7.698, -6.127], [3.846, 1.923, -4.76], [3.846, 5.77, -4.76], [3.846, 9.616, -4.76], [0.0, 1.923, -4.76], [0.0, 5.77, -4.76], [0.0, 9.616, -4.76], [5.77, 9.616, -3.4], [5.77, 1.923, -3.4], [5.77, 5.77, -3.4], [1.923, 9.616, -3.4], [1.923, 1.923, -3.4], [1.923, 5.77, -3.4], [5.77, 11.539, -2.04], [5.77, 3.846, -2.04], [5.77, 7.693, -2.04], [1.923, 11.539, -2.04], [1.923, 3.846, -2.04], [1.923, 7.693, -2.04], [0.0, 7.693, -0.68], [0.0, 0.0, -0.68], [0.0, 3.846, -0.68], [3.846, 7.693, -0.68], [3.846, 0.0, -0.68], [3.846, 3.846, -0.68], [0.0, 9.616, 0.68], [0.0, 1.923, 0.68], [0.0, 5.77, 0.68], [3.846, 9.616, 0.68], [3.846, 1.923, 0.68], [3.846, 5.77, 0.68], [1.923, 5.77, 2.04], [1.923, 9.616, 2.04], [1.923, 1.923, 2.04], [5.77, 5.77, 2.04], [5.77, 9.616, 2.04], [5.77, 1.923, 2.04], [1.923, 7.693, 3.4], [1.923, 11.539, 3.4], [1.923, 3.846, 3.4], [5.77, 7.693, 3.4], [5.77, 11.539, 3.4], [5.77, 3.846, 3.4], [3.846, 3.846, 4.76], [3.846, 7.693, 4.76], [3.846, 0.0, 4.76], [0.0, 3.846, 4.76], [0.0, 7.693, 4.76], [0.0, 0.0, 4.76], [3.829, 5.765, 6.126], [3.804, 9.618, 6.124], [3.835, 1.924, 6.112], [7.673, 5.772, 6.136], [7.724, 9.614, 6.129], [7.684, 1.924, 6.116], [5.76, 9.609, 7.411], [5.754, 1.878, 7.465], [5.739, 5.824, 7.499], [1.915, 1.976, 7.477], [1.908, 5.716, 7.502], [1.922, 9.61, 7.573], [5.727, 3.836, 8.739], [1.918, 7.599, 8.878], [1.932, 0.101, 8.848], [5.726, 7.788, 8.869], [5.772, 11.463, 8.822], [1.881, 3.828, 8.958], [3.859, 11.511, 10.206], [7.664, 7.679, 10.197], [3.905, 3.89, 10.224], [7.536, 3.808, 10.217], [3.815, 7.725, 10.289], [0.006, 11.512, 10.195], [4.612, 1.92, 11.344], [6.942, 5.787, 11.388], [3.1, 9.712, 11.532], [0.681, 9.56, 11.406], [4.505, 5.756, 11.54], [7.06, 1.864, 11.55], [6.236, 4.026, 13.573], [3.617, 7.732, 13.726], [0.98, 11.455, 13.537], [3.58, 1.941, 13.817], [1.084, 5.929, 14.051], [6.126, 9.605, 14.046], [2.279, 3.925, 16.171], [4.902, 5.786, 16.127], [7.441, 1.97, 16.002], [7.435, 7.752, 16.293], [4.899, 11.573, 16.196], [2.284, 9.698, 16.117], [3.574, 7.726, 18.491], [6.168, 3.83, 18.486], [0.986, 11.65, 18.474], [6.118, 9.692, 18.516], [1.032, 5.77, 18.492], [3.569, 1.977, 18.418], [7.412, 7.703, 20.721], [2.296, 3.825, 20.738], [4.808, 11.647, 20.734], [2.253, 9.686, 20.712], [4.858, 5.766, 20.708], [7.409, 1.948, 20.795]]}}], "notes_on_the_results": {"notes": ["the search could add or remove atoms at the chemical potentials given, as if from a reservoir, and the interface energy includes what that gained; had the two crystals been their only source, with pure elements left over, the same cells would give 1.14 J/m², or less if those elements reacted in turn"]}, "run_times": ["structure search with the learned potential PET-MAD, 3 runs (119 to 144 atoms): 489 to 742 s each on 16 vCPUs (AMD EPYC).", "r²SCAN relaxation in our DFT code, 2 runs (131 to 144 atoms): 85 to 407 s each on 16 vCPUs (AMD EPYC).", "r²SCAN single point in our DFT code (131 atoms): 248 s on 16 vCPUs (AMD EPYC).", "r²SCAN single point in our DFT code (144 atoms): 81 s on 16 vCPUs (AMD EPYC)."]}